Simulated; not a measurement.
{"formula": "Cu3Al", "space_group": "Fm-3m", "property": "orbital make-up of the electronic states", "method": {"name": "r²SCAN, with Löwdin's projections of the states", "program": "our DFT code", "known_error": "In our tests on 61 crystals, our DFT code and VASP agreed within 0.05 eV on a centre and 1 point on a share nine times in ten, but another choice of orbitals often changes a share by 10 to 60% of itself, and typically moves a centre by 0.1 eV, or by 0.3 for an early metal's d and 0.7 for a metal's p."}, "notes": ["Our DFT code projects the states on free atoms' orbitals, made orthogonal by Löwdin's method, and our own script averages over energy, so counts and shares are approximate.", "A shell's centre is the mean energy of the middle 80% of its filled states, over all its element's atoms, and its marks are the means around their 10% and 90% points. Its count includes its share of the bonds, so a formally empty shell has one too.", "Energies are from the Fermi level, and states are counted down to −12 eV, or −17 for Al 3p. A shell may have gaps between its marks, so its centre is a mean and needn't be a level. Weight in a distant band can pull a mark far out, and the centre too.", "Densities of states are of both spins, and are converged to about 5%, except beside narrow peaks and in dips. Those at the Fermi level are averaged over about 0.1 eV, so beside a steep edge they take in its tail.", "The rest of the states lies in shells that aren't named, such as most elements' outer s, or in no orbital, as between the atoms. Most metals' empty p shells aren't projected on, so their neighbours' counts and shares take in part of that weight.", "The remaining notes are on the crystal's structure and ground state.", "A real form can lie above another if it is made at high pressure or temperature. DFT can also misrank two forms, as r²SCAN puts rutile above anatase, and hcp Co above bcc."], "values": {"filled_shells": {"Cu 3d": {"electrons_per_atom": 9.7, "centre_eV": -3.52, "lower_mark_eV": -4.9, "upper_mark_eV": -2.4}, "Al 3p": {"electrons_per_atom": 2.9, "centre_eV": -3.94, "lower_mark_eV": -7.5, "upper_mark_eV": -0.7}}, "states_at_the_fermi_level_per_eV_per_atom": 0.26, "mean_states_per_eV_per_atom_in_ranges_from_the_fermi_level": {"−1.5 to 0 eV": 0.32, "−0.3 to 0 eV": 0.27, "0 to 0.3 eV": 0.25, "0 to 1.5 eV": 0.2}, "shares_at_the_fermi_level_percent": {"Al 3p": 39, "Cu 3d": 26, "the rest": 35}, "states_at_the_fermi_level_per_eV_per_atom_of_its_element": {"Cu 3d": 0.09, "Al 3p": 0.4}}, "structure": {"cell": {"a": 5.781}, "sites": [["Cu", "4a", 0, 0, 0], ["Cu", "8c", 0.25, 0.25, 0.25], ["Al", "4b", 0.5, 0.5, 0.5]], "relaxed_in": "r²SCAN", "starting_structure": "a calculated one from the Materials Project"}, "ground_state": {"method": "r²SCAN", "program": "our DFT code", "energy_above_hull_meV_per_atom": 17, "magnetic_order": "none"}, "notes_on_the_results": {"notes": ["Within 1.5 eV of the Fermi level the density of states, per eV and atom and averaged over about 0.1 eV, is highest (0.42) at the lower end of that range. Within 1.5 eV of the Fermi level it is lowest (0.15) at the upper end of that range.", "The remaining notes are on the crystal's structure and ground state.", "The crystal lies 17 meV per atom above another structure of this formula, one from the Materials Project in space group Pmmn."]}, "run_times": {"this_property": ["Our DFT code, r²SCAN single point with density of states (4 atoms, 11×11×11 k-mesh, 20×20×20 k-mesh for the density of states): 9 s on 4 vCPUs (AMD EPYC)."]}}